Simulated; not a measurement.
{"formula": "Au3Ga2Bi", "space_group": "Pmmn", "property": "electric field gradients and quadrupole couplings", "method": {"name": "r²SCAN", "program": "dft", "known_error": "These runs use's own PAW data, which differ from the ground state's."}, "notes": ["Spin–orbit coupling is left out, which can move the gradients at and beside Au and Bi. In our tests it moved some heavy elements' by next to nothing, and Bi's in Bi₂Se₃ by over half."], "caution": "Some of these results are doubtful; see the notes after them.", "structure": {"origin_choice": 2, "cell": {"a": 3.758, "b": 12.852, "c": 5.148}, "sites": [["Au", "2a", 0.25, 0.25, 0.1698], ["Au", "4e", 0.25, 0.0708, 0.8251], ["Ga", "4e", 0.25, 0.0595, 0.332], ["Bi", "2b", 0.25, 0.75, 0.3289]], "relaxed_in": "r²SCAN", "starting_structure": "a calculated one from the Alexandria database"}, "values": {"sites": {"Au1": {"Vzz_1e21_V_per_m2": -22.5, "asymmetry": 0.78, "isotope": "197Au", "quadrupole_coupling_size_MHz": 297, "highest_NQR_line_MHz": 163}, "Au2": {"Vzz_1e21_V_per_m2": -19.5, "asymmetry": 0.67, "isotope": "197Au", "quadrupole_coupling_size_MHz": 258, "highest_NQR_line_MHz": 138}, "Ga": {"Vzz_1e21_V_per_m2": -7.89, "asymmetry": 0.91, "isotope": "69Ga", "quadrupole_coupling_size_MHz": 32.6, "highest_NQR_line_MHz": 18.4}, "Bi": {"Vzz_1e21_V_per_m2": 27.9, "asymmetry": 0.25, "Vzz_axis": "along a", "isotope": "209Bi", "quadrupole_coupling_size_MHz": 285, "highest_NQR_line_MHz": 47.2}}}, "ground_state": {"method": "r²SCAN", "program": "dft", "energy_above_hull_meV_per_atom": 39, "magnetic_order": "none"}, "notes_on_the_results": {"notes": ["The gradients are for atoms at rest. Vzz is the tensor's principal value of largest size. A coupling is the size of eQVzz/h, for the isotope's tabulated quadrupole moment Q (Stone, IAEA, INDC(NDS)-0833, 2021, and for Bi arXiv:2503.19488). A site's number counts its element's sites in the structure's order.", "At Bi, a coarser mesh of k-points changes the gradient by 7%.", "By Löwdin's projections in the DFT code, Bi's p orbital along the axis of Vzz holds 0.94 electrons, and the two across it 1.07 each on average. These counts move charge from anions to cations, so they compare only between sites with like neighbours, and to about 0.03 electron. In our tests an imbalance of under 0.2 electron followed the gradient poorly.", "The gradient at Au1 and Au2 is less sure than the known error says. Those of linear gold(I) were 11 to 38% too small, and those of square-planar gold(III) up to 1.9 mm/s off, most of all where the measured one is near zero.", "At Au1, Au2 and Ga, a coarser mesh of k-points may change the gradient by up to a quarter, or by 0.04 × 10²¹ V/m² where it is small.", "Where the asymmetry is near 1, Vzz's sign and axis say little."]}, "run_times": {"this_property": ["r²SCAN single point with electric field gradients (12 atoms, 792 k-points): 40 s on 4 vCPUs (Intel Xeon).", "r²SCAN single point with electric field gradients on a coarser k-mesh as a check (12 atoms, 360 k-points): 38 s on 4 vCPUs (Intel Xeon).", "r²SCAN single point (12 atoms, 360 k-points): 26 s on 16 vCPUs (AMD EPYC).", "Together these used 12 vCPU-minutes."]}}